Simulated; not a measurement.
{"formula": "LiCu2BP2O8(OH)2", "space_group": "C2/c", "property": "electric field gradients and quadrupole couplings", "method": {"name": "r²SCAN+U (U = 3 eV on Cu)", "program": "dft", "known_error": "In our tests on 74 crystals, none a known magnet or with a U, 83 quadrupole couplings lay typically 10% from the measured ones, but small ones can be far off, and in four salts with nearly degenerate d orbitals Fe's Mössbauer splittings were mostly 1.6 to 3 times too large."}, "notes": ["The gradients are for atoms at rest. Vzz is the tensor's principal value of largest size. A coupling is the size of eQVzz/h, for the isotope's tabulated quadrupole moment Q (Stone, IAEA, INDC(NDS)-0833, 2021). A site's number counts its element's sites in the structure's order.", "The gradients are those of the magnetic state, whose order, uneven filling of the orbitals or slight distortion can give a site a gradient or an asymmetry that the structure's symmetry forbids. Where it makes a site's atoms differ, the largest is given. An NQR line leaves out the hyperfine field of that order, which would split it.", "Our tests had no ²H. Where water or a CH₃, NH₃ or NH₄ group turns, a measured coupling is an average, and can be far smaller.", "The remaining notes are on the crystal's structure and ground state.", "A real form can lie above another if it is made at high pressure or temperature. DFT can also misrank two forms, as r²SCAN puts rutile above anatase, and hcp Co above bcc.", "In our tests on ten oxides and oxychlorides of divalent Cu, the gap in r²SCAN with a U missed measured ones by 0.4 eV on average, and was from 1.0 too narrow to 0.4 too wide.", "r²SCAN+U can choose the wrong magnetic order, or give one to a crystal that really has none."], "caution": "Some of these results are doubtful; see the notes after them.", "values": {"sites": {"Li": {"Vzz_1e21_V_per_m2": 0.11, "asymmetry": 0.82, "isotope": "7Li", "quadrupole_coupling_size_MHz": 0.106, "highest_NQR_line_MHz": 0.059}, "Cu": {"Vzz_1e21_V_per_m2": -18.5, "asymmetry": 0.3, "Vzz_axis": "at 90° to its shortest bond (to O)", "isotope": "63Cu", "quadrupole_coupling_size_MHz": 98.4, "highest_NQR_line_MHz": 49.9}, "H": {"Vzz_1e21_V_per_m2": 3.98, "asymmetry": 0.1, "isotope": "2H", "quadrupole_coupling_size_MHz": 0.275, "highest_NQR_line_MHz": 0.213}, "B": {"Vzz_1e21_V_per_m2": -0.28, "asymmetry": 0.97, "isotope": "11B", "quadrupole_coupling_size_MHz": 0.278, "highest_NQR_line_MHz": 0.159}, "P": {"Vzz_1e21_V_per_m2": 2.39, "asymmetry": 0.34}, "O1": {"Vzz_1e21_V_per_m2": 11.5, "asymmetry": 0.49, "isotope": "17O", "quadrupole_coupling_size_MHz": 7.1, "highest_NQR_line_MHz": 2.04}, "O2": {"Vzz_1e21_V_per_m2": -12.5, "asymmetry": 0.77, "isotope": "17O", "quadrupole_coupling_size_MHz": 7.76, "highest_NQR_line_MHz": 2.13}, "O3": {"Vzz_1e21_V_per_m2": 8.98, "asymmetry": 0.61, "isotope": "17O", "quadrupole_coupling_size_MHz": 5.56, "highest_NQR_line_MHz": 1.57}, "O4": {"Vzz_1e21_V_per_m2": 8.85, "asymmetry": 0.58, "isotope": "17O", "quadrupole_coupling_size_MHz": 5.48, "highest_NQR_line_MHz": 1.55}, "O5": {"Vzz_1e21_V_per_m2": 7.98, "asymmetry": 0.8, "isotope": "17O", "quadrupole_coupling_size_MHz": 4.94, "highest_NQR_line_MHz": 1.35}}}, "structure": {"cell": {"a": 15.137, "b": 4.761, "c": 9.645, "beta": 91.12}, "sites": [["Li", "4c", 0.25, 0.25, 0], ["Cu", "8f", 0.15, 0.2058, 0.7292], ["H", "8f", 0.0715, 0.143, 0.0796], ["B", "4e", 0, 0.2233, 0.25], ["P", "8f", 0.1437, 0.3214, 0.4123], ["O", "8f", 0.0533, 0.4052, 0.3416], ["O", "8f", 0.0541, 0.0417, 0.1619], ["O", "8f", 0.1464, 0.4306, 0.5609], ["O", "8f", 0.156, 0.0022, 0.4061], ["O", "8f", 0.2147, 0.4858, 0.3322]], "relaxed_in": "r²SCAN+U (U = 3 eV on Cu)", "starting_structure": "a measured one from the Crystallography Open Database"}, "ground_state": {"method": "r²SCAN+U", "program": "dft", "energy_above_hull_meV_per_atom": 8, "magnetic_order": "ferromagnetic", "kind_of_order_is_decided_in_this_method": false}, "notes_on_the_results": {"notes": ["By Löwdin's projections, Cu's d orbitals hold 9.23 electrons, and dxy + dx²−y² − (dxz + dyz)/2 − dz² is −0.70, with z along the axis of Vzz. These counts move charge from anions to cations, so they compare only between sites with like neighbours, and to about 0.03 electron. A positive imbalance makes Vzz more positive, but uneven p orbitals, which aren't counted, often outweigh it.", "Where the asymmetry is near 1, Vzz's sign and axis say little.", "The remaining notes are on the crystal's structure and ground state.", "The crystal lies 8 meV per atom above another structure of this formula, a measured one (COD 7021321) in space group P2_12_12_1.", "The magnetic order is undecided, since the lowest states are too close to rank with confidence.", "The electrons with a U may settle in several states, and this is the lowest that a search found in this cell."]}, "run_times": {"this_property": ["r²SCAN+U single point with electric field gradients (36 atoms, 120 k-points, spin-polarised): 27 s on 16 vCPUs (AMD EPYC).", "r²SCAN+U single point (36 atoms, 120 k-points, spin-polarised): 54 s on 16 vCPUs (AMD EPYC).", "Together these used 22 vCPU-minutes."]}}